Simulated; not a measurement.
{"formula": "Mg2ZrNi9", "space_group": "R-3m", "property": "Bader charges", "method": {"name": "r²SCAN, with Bader's analysis of the density", "program": "our DFT code", "known_error": "In our tests on over 100 crystals, our DFT code's and VASP's mean charges of an element differed by 0.01 e in the median, and by about 0.3 e at most, in perchlorates, where our DFT code's match a calculation with all the electrons."}, "notes": ["Sites are numbered by element in the order of the structure's list, and are given only where an element's atoms differ by 0.05 e or more.", "A Bader charge is not an oxidation state: in a salt it's usually smaller, and in an alloy it also counts how the atoms share the space.", "Our own script averages the atoms' charges, and gives any maximum of the density on a bond between two like atoms of a non-metal or metalloid to those atoms.", "Electrons between the atoms, as in an electride, count as an atom's unless the density has a maximum there."], "caution": "The crystal's structure or ground state is in some doubt; see the notes after the results.", "structure": {"cell": {"a": 4.735, "c": 23.37}, "sites": [["Mg", "6c", 0, 0, 0.1431], ["Zr", "3a", 0, 0, 0], ["Ni", "3b", 0, 0, 0.5], ["Ni", "6c", 0, 0, 0.334], ["Ni", "18h", 0.1655, 0.8345, 0.2498]], "relaxed_in": "r²SCAN", "starting_structure": "a calculated one from the Alexandria database"}, "values": {"mean_charges_e": {"Mg": 1.59, "Zr": 1.74, "Ni": -0.55}, "charges_of_unlike_sites_e": {"Ni1": -0.78, "Ni2": -0.39, "Ni3": -0.56}, "mean_basin_volumes_Å3": {"Mg": 5.6, "Zr": 13.7, "Ni": 14.0}}, "ground_state": {"method": "r²SCAN", "program": "our DFT code", "energy_above_hull_meV_per_atom": 10, "magnetic_order": "ferromagnetic"}, "notes_on_the_results": {"notes": ["The remaining notes are on the crystal's structure and ground state.", "DFT often gives a metal weak moments that the real one lacks, so this one's may not be real."]}, "run_times": {"this_property": ["Our DFT code, r²SCAN single point with Bader charges (12 atoms, 784 k-points, spin-polarised): 30 s on 16 vCPUs (AMD EPYC)."]}}